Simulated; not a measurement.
{"formula": "CoAs3", "space_group": "Im-3", "property": "the band gap in the modified Becke–Johnson potential, a semilocal stand-in for a hybrid", "method": {"name": "the mBJ potential, starting from the crystal as relaxed in r²SCAN", "program": "VASP 6.6.1", "run_in": "mBJ", "in_general": "Tran and Blaha's potential (2009) is made for gaps. It is self-consistent on the ground state's structure and magnetic order, without spin–orbit coupling. In our tests against measured gaps, it erred by 0.2 eV without bias for 29 common s–p semiconductors, where r²SCAN was 0.55 too low. mBJ averaged 0.7 too low for wide-gap insulators, 0.4 for empty d shells and 1.3 for copper(I). Open d shells can be far off. VASP gives the potential and its levels, and our own scripts find the band edges.", "caveats": ["The authors of mBJ fitted its two parameters to the measured band gaps of 23 solids, and this crystal may have been among them."]}, "values": {"band_gap_in_mBJ_in_eV": 0.27, "excess_of_the_least_direct_gap_over_the_band_gap_in_mBJ_in_eV": 0.02}, "structure": {"cell": {"a": 8.201}, "sites": [["Co", "8c", 0.25, 0.25, 0.25], ["As", "24g", 0, 0.1507, 0.3418]], "relaxed_in": "r²SCAN", "starting_structure": "a measured one from the Crystallography Open Database"}, "notes_on_the_results": {"notes": ["Band gap in mBJ, by VASP, on the structure that r²SCAN gave: 0.27 eV, indirect, from Γ to a point near k = (0.33, 0.17, 0). At their nearest, the two edges' k-points lie 0.29 Å⁻¹ apart. The least direct gap is 0.29 eV, at Γ. Here k is in the reciprocal axes of the conventional cell.", "The potential's strength c, which follows from the cell's mean of |∇ρ|/ρ, is 1.22. Becke and Johnson's own potential has c = 1.", "Band gap in r²SCAN itself, by our DFT code in the ground state: 0.18 eV, direct, at Γ."]}, "run_times": {"this_calculation": ["VASP, mBJ ground state and band-edge search (16 atoms, 4×4×4 k-mesh): 6.3 min on 16 vCPUs (AMD EPYC)."]}}